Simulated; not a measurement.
{"formula": "CaSb2F12", "space_group": "C2", "property": "effective masses", "method": {"name": "r²SCAN+rVV10 without spin–orbit coupling or phonons, as the bare bands' conductivity masses, averaged over each edge's carriers at 300 K", "program": "The DFT code and BoltzTraP2 26.3.1", "known_error": "We have no test on bands as narrow as its holes', whose masses depend strongly on the functional, and whose real carriers often hop as small polarons, while in our tests the electrons' masses of 12 semiconductors were 8% off HSE06's."}, "notes": ["The layers lie in the ab plane.", "A carrier's mass is the harmonic mean over directions.", "The distance to the next band is the least at one k-point, among the states within 0.1 eV of the edge.", "Values are capped at 50 mₑ. A heavier mass is only rough, and the interpolation's noise can make it far too light.", "Coordinates of k are in the reciprocal axes of the conventional cell.", "The remaining notes are on the crystal's structure and ground state.", "The gap of a halide in r²SCAN+rVV10 is typically 25 to 35% too narrow, by our tests."], "caution": "The crystal's structure or ground state is in some doubt; see the notes after the results.", "values": {"electron_mass_mₑ": 0.85, "electron_masses_by_direction_mₑ": {"at 6° from the normal to the ab plane": 0.81, "at 6° from a": 0.87, "along b": 0.88}, "electron_mass_within_layers_mₑ": 0.87, "electron_density_of_states_mass_mₑ": 0.83, "effective_density_of_conduction_states_at_300_K_per_cm3": 1.9e+19, "conduction_bottom_at": "Γ", "distance_to_the_next_conduction_band_eV": 0.74, "hole_mass_mₑ": 16, "hole_masses_by_direction_mₑ": {"along b": 7.0, "along a": 21, "normal to the ab plane": "over 50"}, "hole_mass_within_layers_mₑ": 10, "hole_density_of_states_mass_mₑ": 17, "effective_density_of_valence_states_at_300_K_per_cm3": 1.8e+21, "valence_top_at": "zone-boundary point k = (0, 1, 0)", "distance_to_the_next_valence_band_eV": 0.0}, "structure": {"cell": {"a": 5.096, "b": 8.77, "c": 9.594, "beta": 100.7}, "sites": [["Ca", "2a", 0, 0, 0], ["Sb", "4c", 0.0962, 0.6661, 0.2765], ["F", "4c", 0.0956, 0.5188, 0.8573], ["F", "4c", 0.0995, 0.8121, 0.8574], ["F", "4c", 0.1589, 0.1678, 0.8576], ["F", "4c", 0.1881, 0.6643, 0.6269], ["F", "4c", 0.21, 0.0076, 0.6267], ["F", "4c", 0.2154, 0.3262, 0.6263]], "relaxed_in": "r²SCAN+rVV10", "starting_structure": "a calculated one from the Open Quantum Materials Database"}, "ground_state": {"method": "r²SCAN+rVV10", "program": "dft", "energy_above_hull_meV_per_atom": 7, "magnetic_order": "none"}, "notes_on_the_results": {"notes": ["Holes, whose edge lies at the zone-boundary point k = (0, 1, 0): 6.98 mₑ along b, 20.8 along a and 810 normal to the ab plane, with a harmonic mean of 15.6. Within the layers the mass runs from 6.98 mₑ along b to 20.8 along a, with a harmonic mean of 10.4. Their density-of-states mass, with all bands and valleys, is 17.2 mₑ. At the edge's own wavevector, the next band lies 0.12 eV lower. Among the states within 0.1 eV of the edge, that vertical distance falls to zero.", "The remaining notes are on the crystal's structure and ground state.", "The crystal's relaxation began in space group P1 with 15 atoms in the primitive cell, and ended within 0.03 Å of the higher symmetry of space group C2.", "The crystal lies 7 meV per atom above another structure of this formula, one built by analogy with a form of MnSb₂F₁₂, in space group P-1."]}, "run_times": {"this_property": ["r²SCAN+rVV10 single point with band energies, 5 runs (15 atoms, 60 k-points): from 21 s to 49 s (both of those: bands at 320 k-points) on 16 vCPUs, summing to 3.0 min.", "r²SCAN+rVV10 single point with band energies (15 atoms, 60 k-points, bands at 1 k-point): 24 s on 4 vCPUs (Intel Xeon).", "BoltzTraP2, band interpolation and Boltzmann transport (15 atoms, 10 bands, 610 irreducible k-points): 15 s on 4 vCPUs (AMD EPYC).", "Together these used 50 vCPU-minutes."]}}